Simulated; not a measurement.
{"formula": "YB3O6", "space_group": "Ibam", "property": "point defect", "of": {"defect": "Ge on B's site", "site": ["B", "8j", 0.1199, 0.3142, 0]}, "method": {"name": "r²SCAN supercell at one k-point, searched from several starting structures in PBEsol, corrected for its size, and set against HSE06's band edges", "program": "VASP 6.6.1, with our DFT code for the band edges and the permittivity, and pydefect 0.10.1 for the correction"}, "notes": ["Only the nearest neighbours are listed, so longer bonds may be left out.", "The remaining notes are on the crystal's structure and ground state.", "The gap in r²SCAN is typically 20 to 30% too narrow, by our tests."], "caution": "Some of these results are doubtful; see the notes after them.", "structure": {"cell": {"a": 6.062, "b": 8.327, "c": 7.759}, "sites": [["Y", "4a", 0, 0, 0.25], ["B", "4b", 0.5, 0, 0.25], ["B", "8j", 0.1199, 0.3142, 0], ["O", "8j", 0.0664, 0.1588, 0], ["O", "16k", 0.1529, 0.3997, 0.1519]], "relaxed_in": "r²SCAN", "starting_structure": "a calculated one from the Materials Project"}, "values": {"stable_charges": null, "transition_levels": null, "formation_energy_with_fermi_level_at_valence_band_top_eV": null, "formation_energy_with_fermi_level_in_mid_gap_eV": null}, "ground_state": {"method": "r²SCAN", "program": "our DFT code", "energy_above_hull_meV_per_atom": 0, "magnetic_order": "none"}, "notes_on_the_results": {"notes": ["Charges from +1 to −3 were calculated, in a supercell of 80 atoms whose images lie 9.8 Å apart. There, at one mean-value k-point, away from Γ, VASP relaxed 17 defect structures with PBEsol, and then, with r²SCAN, the best at each charge that the defect held. A relaxation stops, often at its first step in the second functional, once it is predicted to gain under 4 meV more in the first or 8 meV in the second, and that gain is counted. One that runs out of steps may have up to 50 meV left. The size correction (after Kumagai and Oba) uses a static permittivity of 7.4 to 8.9 by axis. Of two sites it is on the one that is lowest at a charge of +1, by 0.70 eV in PBEsol. Its other charges were started only there, and on another site its levels may differ.", "The band edges are HSE06's, by our DFT code, 6.9 eV apart. Aligned by the mean electrostatic potential, HSE06's valence-band top lies 0.90 eV below r²SCAN's, and its conduction-band bottom 0.40 eV above r²SCAN's, whose gap is 5.63 eV with the supercell's settings. Unless it is said below, a deep level stays put while those edges move, so its depth changes by that edge's shift.", "The defect's levels aren't settled, since at a charge of −3 the whole cell rearranged. Started from the same rearrangement, the perfect supercell gains nothing that matters in PBEsol, so the rearrangement is the defect's own, and reaches too far for this cell.", "The study goes on without counting those runs of the defect, so none of the numbers below is settled. As the Fermi level rises through the gap, the defect's charge goes from +1 to −1, then −3. (+1/−1) lies 3.59 eV above the valence-band top and 3.34 eV below the conduction-band bottom. It takes more than one electron at once (negative U), and there the charge 0 lies 0.52 eV higher. (−1/−3) lies 6.36 eV above the valence-band top and 0.57 eV below the conduction-band bottom. It takes more than one electron at once, but there the charge −2 lies 0.04 eV higher, so near that a negative U isn't shown. A missing state could only deepen the donor level.", "At a charge of +1, it has 4 O at 1.70 to 1.83 Å, where B had 3 O at 1.33 to 1.39 Å, and lies 0.5 Å off the site. At a charge of −1, it has 3 O at 1.82 Å, where B had 3 O at 1.33 to 1.39 Å, and lies 0.7 Å off the site, and one O atom has moved 0.8 Å off its site. At a charge of −3, it has 2 O at 1.86 to 1.91 Å and 1 B at 2.25 Å, where B had 3 O at 1.33 to 1.39 Å (of which 1 O is now 2.48 Å away), and lies 1.2 Å off the site, and one O atom has moved 1.0 Å off its site.", "Formation energy, not settled: 2.04 eV with the Fermi level in mid-gap (−1.43 eV at the valence-band top and −2.32 eV at the conduction-band bottom), under the conditions of growth that favour the defect most, with chemical potentials, counted from the elements at 0 K, of 0.00 eV for Ge and −2.30 eV for B, in equilibrium with elemental Ge, solid YBO₃ from the Materials Project, solid YB₅O₉ from the Materials Project and solid GeO₂ from the Materials Project. Where the energy is below zero, the defect would form until it had moved the Fermi level.", "At a charge of −3 the defect can capture a hole from the valence-band top, which frees 6.33 eV. Its luminescence isn't settled, since its levels aren't, so these numbers are only for information. The atoms then move, by 4.4 amu^½ Å in mass-weighted distance, and give 1.48 eV to phonons, so the emission peaks at 4.84 eV. Of that relaxation, 0.44 eV is the correction for the cell's size, mostly for the ions' polarisation beyond it. The motion and its forces are only those within the cell. By the forces that set off that motion, the phonons' mean energy is 68 meV, and so the Huang–Rhys factor is 22. That makes the band 0.75 eV wide at half its height in the cold, and 0.80 eV at 300 K. The two states' parabolas cross 4.0 eV up, which is the classical barrier to capture without light. Any error in HSE06's gap passes into these energies. This capture is at the level (−2/−3), 6.33 eV above the valence-band top and 0.60 eV below the conduction-band bottom. That isn't among the levels above, since the state at a charge of −2 misses being stable by 0.04 eV where it comes nearest. In that state, with one unpaired electron and 58% of the atoms' spin on one Y and one Ge, it has 3 O at 1.84 to 2.00 Å, where B had 3 O at 1.33 to 1.39 Å, and lies 0.8 Å off the site, and one O atom has moved 1.0 Å off its site.", "At a charge of −3 at least one starting structure didn't settle, or rearranged the whole cell, and is left out.", "These further numbers aren't settled. Another state at a charge of −3 isn't counted, since the whole cell rearranged. If it is counted, then by r²SCAN's own states, at +1, 0, −1, −2 and −3, (−1/−3) lies 1.29 eV below the conduction-band bottom.", "Another form of this crystal is 1 meV per atom lower, so this one may be unstable to a distortion that this supercell can't hold.", "The remaining notes are on the crystal's structure and ground state.", "The crystal's relaxation began in space group C2/c with 20 atoms in the primitive cell, and ended within 0.03 Å of the higher symmetry of space group Ibam."], "on_the_method": {"known_error": "Twenty donors' levels were 0.15 eV from measured ones on average, but the seven deeper than 0.1 eV were 0.4 off and the worst 1.4; formation energies were 0.5 eV off for Schottky and Frenkel pairs, nearly all in halides, and a like calculation of neutral oxygen vacancies was 0.8 eV off."}}, "run_times": {"this_property": ["Our DFT code, r²SCAN single point (20 atoms, 45 k-points): 13 s on 4 vCPUs (Intel Xeon).", "Our DFT code, r²SCAN single point (20 atoms, 6×6×6 k-mesh): 7 s on 16 vCPUs (AMD EPYC).", "Our DFT code, HSE06 single point with band energies (20 atoms, 3×3×3 k-mesh, bands at 1 k-point): 21 s on 16 vCPUs (AMD EPYC).", "Our DFT code, r²SCAN single point with band energies (20 atoms, 100 k-points, bands at 4 k-points): 10 s on 4 vCPUs (Intel Xeon).", "Our DFT code, r²SCAN DFPT Γ-point phonons, permittivity and Born charges with their ground state (20 atoms, 45 k-points, further k-points of its own for the field's response): 19 s on 16 vCPUs (AMD EPYC).", "pydefect, finite-size charge corrections, 24 runs: 2 to 3 s each on 4 vCPUs (AMD EPYC), summing to 68 s.", "Its runs, timed or not, include those on the perfect crystal, and any on an element, but not those behind its hull of competing phases."]}}